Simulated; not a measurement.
{"formula": "AlNbO4", "space_group": "C2/m", "property": "point defect", "of": {"defect": "Mg on Al's site"}, "method": {"name": "HSE06 supercell at one k-point, with the atoms held where r²SCAN left them after a search in PBEsol, and corrected for its size", "program": "VASP 6.6.1, with our DFT code for the band gap and the permittivities, and pydefect 0.10.1 for the correction", "known_error": "Only two deep acceptors' levels were checked, which were 0.06 and 0.13 eV deeper than measured; it binds localised holes less deeply than our study in r²SCAN, by up to 2 eV in the widest gaps."}, "notes": ["Charges from +1 to −1 were calculated, in a supercell of 96 atoms whose images lie 10.0 Å apart. There, at one mean-value k-point, away from Γ, VASP relaxed nine defect structures with PBEsol, and then, with r²SCAN, the best at each charge that the defect held. A relaxation stops, often at its first step in the second functional, once it is predicted to gain under 4 meV more in the first or 8 meV in the second, and that gain is counted. One that runs out of steps may have up to 50 meV left. The size correction (after Kumagai and Oba) uses a static permittivity of 8.0 to 14.4 by axis.", "Only the nearest neighbours are listed, so longer bonds may be left out.", "In such a compound of Nb, HSE06's gap may be too wide as well as too narrow, and the levels' depths err with it.", "The remaining notes are on the crystal's structure and ground state.", "A crystal with this formula and space group has been made, but this one began from another, predicted structure, and needn't have the same arrangement of atoms.", "In a wide-gap oxide of Ti, V, Nb, Ta, Mo or W, the gap in r²SCAN is typically 0 to 15% below the measured edge of absorption, by our tests."], "caution": "The crystal's structure or ground state is in some doubt; see the notes after the results.", "values": {"host_band_gap_eV": 4.67, "stable_charges": [0, -1], "further_charges_may_be_stable": true, "transition_levels": [{"charges": "0/-1", "above_valence_band_eV": 1.21, "below_conduction_band_eV": 3.46}]}, "structure": {"cell": {"a": 11.828, "b": 3.769, "c": 6.611, "beta": 105.91}, "sites": [["Al", "4i", 0.0994, 0, 0.1814], ["Nb", "4i", 0.1905, 0, 0.7521], ["O", "4i", 0.0624, 0, 0.8778], ["O", "4i", 0.1291, 0, 0.4748], ["O", "4i", 0.2659, 0, 0.1721], ["O", "4i", 0.3651, 0, 0.8056]], "relaxed_in": "r²SCAN", "starting_structure": "a calculated one from the Materials Project"}, "ground_state": {"method": "r²SCAN", "program": "our DFT code", "energy_above_hull_meV_per_atom": 51, "magnetic_order": "none"}, "notes_on_the_results": {"notes": ["VASP then ran HSE06 on two of the defect's structures and on the perfect cell, with the atoms held. Those are the states that were stable in r²SCAN or might become so, and the hybrid hasn't tested any other charge. The valence-band top is the perfect cell's highest level, moved by r²SCAN's step from its k-point to the true top, and the gap of 4.7 eV is HSE06's by our DFT code.", "As the Fermi level rises through the gap, the defect's charge goes from 0 to −1. (0/−1) lies 1.21 eV above the valence-band top and 3.46 eV below the conduction-band bottom. No positive state was found to be stable in the gap (but no starting structure put a second hole into the first one's distortion).", "Counting from the valence-band top, the study from r²SCAN's energies, in the same gap, has (0/−1) at 1.44 eV. That study's energy at a charge of 0 isn't plain r²SCAN's, whose self-interaction tends to spread a carrier. The trapped hole's energy is taken from its orbital, as calculated in the same structure without that carrier.", "At a charge of −1, it has 6 O at 1.94 to 2.12 Å, where Al had 6 O at 1.84 to 1.99 Å. At a charge of 0, with one unpaired electron and 82% of the atoms' spin on one O, it has 6 O at 1.93 to 2.15 Å, where Al had 6 O at 1.84 to 1.99 Å.", "With self-interaction taken out, the study in r²SCAN traps a hole 1.44 eV from the valence-band top, at a charge of 0. Methods can differ by half an eV or more on such a carrier, even on one structure.", "The remaining notes are on the crystal's structure and ground state.", "The crystal lies 51 meV per atom above another structure of this formula, one from the Materials Project in space group C2/m too but with its atoms arranged differently."]}, "run_times": {"this_property": ["Our DFT code, r²SCAN single point (12 atoms, 72 k-points): 9 s on 4 vCPUs (AMD EPYC).", "Our DFT code, HSE06 single point with band energies (12 atoms, 36 k-points, bands at 4 k-points): 29 s on 16 vCPUs (AMD EPYC).", "Our DFT code, r²SCAN single point with band energies (12 atoms, 128 k-points, bands at 4 k-points): 12 s on 4 vCPUs (AMD EPYC).", "Our DFT code, r²SCAN DFPT Γ-point phonons, permittivity and Born charges with their ground state (12 atoms, 72 k-points, further k-points of its own for the field's response): 18 s on 16 vCPUs (AMD EPYC).", "pydefect, finite-size charge corrections, 18 runs: 2 to 3 s each on 4 vCPUs, summing to 41 s.", "Its runs, timed or not, include those on the perfect crystal, and the semilocal search for the defect's structures."]}}